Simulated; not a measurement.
{"formula": "BaCaAg2Zn2", "space_group": "P-3m1", "property": "Bader charges", "method": {"name": "r²SCAN, with Bader's analysis of the density", "program": "our DFT code", "known_error": "In our tests on over 100 crystals, our DFT code's and VASP's mean charges of an element differed by 0.01 e in the median, and by about 0.3 e at most, in perchlorates, where our DFT code's match a calculation with all the electrons."}, "notes": ["A Bader charge is not an oxidation state: in a salt it's usually smaller, and in an alloy it also counts how the atoms share the space.", "Our own script averages the atoms' charges, and gives any maximum of the density on a bond between two like atoms of a non-metal or metalloid to those atoms.", "Electrons between the atoms, as in an electride, count as an atom's unless the density has a maximum there."], "structure": {"cell": {"a": 4.666, "c": 8.108}, "sites": [["Ba", "1a", 0, 0, 0], ["Ca", "1b", 0, 0, 0.5], ["Ag", "2d", "1/3", "2/3", 0.2999], ["Zn", "2d", "1/3", "2/3", 0.6994]], "relaxed_in": "r²SCAN", "starting_structure": "a calculated one from the Alexandria database"}, "values": {"mean_charges_e": {"Ba": 1.24, "Ca": 1.36, "Ag": -0.93, "Zn": -0.37}, "mean_basin_volumes_Å3": {"Ba": 30.7, "Ca": 14.1, "Ag": 30.1, "Zn": 23.9}}, "ground_state": {"method": "r²SCAN", "program": "our DFT code", "energy_above_hull_meV_per_atom": 32, "magnetic_order": "none"}, "run_times": {"this_property": ["Our DFT code, r²SCAN single point with Bader charges (6 atoms, 648 k-points): 19 s on 4 vCPUs (AMD EPYC)."]}}